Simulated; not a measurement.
{"formula": "Ag3NSeO3", "space_group": "R3c", "property": "orbital make-up of the electronic states", "method": {"name": "r²SCAN, with Löwdin's projections of the states", "program": "our DFT code", "known_error": "In our tests on 61 crystals, our DFT code and VASP agreed within 0.05 eV on a centre and 1 point on a share nine times in ten, but another choice of orbitals often changes a share by 10 to 60% of itself, and typically moves a centre by 0.1 eV, or by 0.3 for an early metal's d and 0.7 for a metal's p."}, "notes": ["Our DFT code projects the states on free atoms' orbitals, made orthogonal by Löwdin's method, and our own script averages over energy, so counts and shares are approximate.", "A shell's centre is the mean energy of the middle 80% of its filled states, over all its element's atoms, and its marks are the means around their 10% and 90% points. Its count includes its share of the bonds, so a formally empty shell has one too.", "What a shell has below the lowest energy that is counted, as in the 2s bands of N, O and F, is left out, so its count can be short.", "Energies are from the valence-band top, and states are counted down to −12 eV. A shell may have gaps between its marks, so its centre is a mean and needn't be a level. Weight in a distant band can pull a mark far out, and the centre too.", "The shares of the highest filled and the lowest empty state are means over any states that are degenerate with them. Those within 0.3 eV can differ, since a flatter band nearby can outweigh that state.", "These states are calculated without spin–orbit coupling, which would split Se 4p.", "The remaining notes are on the crystal's structure and ground state.", "r²SCAN puts Cu's and Ag's filled d levels too high, so such a compound's gap is typically 0.8 to 1.5 eV too narrow, and can close."], "caution": "Some of these results are doubtful; see the notes after them.", "structure": {"cell": {"a": 8.459, "c": 11.563}, "sites": [["Ag", "18b", 0.061, 0.2615, 0], ["N", "6a", 0, 0, 0.068], ["Se", "6a", 0, 0, 0.2173], ["O", "18b", 0.0733, 0.2087, 0.2724]], "relaxed_in": "r²SCAN", "starting_structure": "a measured one from the Crystallography Open Database"}, "values": {"filled_shells": {"Ag 4d": {"electrons_per_atom": 9.8, "centre_eV": -2.64, "lower_mark_eV": -4.2, "upper_mark_eV": -1.4}, "N 2p": {"electrons_per_atom": 4.3, "centre_eV": -3.58, "lower_mark_eV": -7.1, "upper_mark_eV": -0.3}, "Se 4p": {"electrons_per_atom": 1.5, "centre_eV": -6.98, "lower_mark_eV": -7.7, "upper_mark_eV": -3.2}, "O 2p": {"electrons_per_atom": 4.9, "centre_eV": -4.29, "lower_mark_eV": -7.7, "upper_mark_eV": -1.6}}, "shares_within_0.3_eV_of_the_valence_band_top_percent": {"Ag 4d": 46, "N 2p": 25, "O 2p": 16, "Se 4p": 1, "the rest": 11}, "shares_within_0.3_eV_of_the_conduction_band_bottom_percent": {"Ag 4d": 20, "O 2p": 15, "N 2p": 3, "the rest": 62}, "shares_of_the_highest_filled_state_percent": {"Ag 4d": 47, "N 2p": 30, "O 2p": 14, "Se 4p": 2, "the rest": 8}, "shares_of_the_lowest_empty_state_percent": {"Ag 4d": 23, "O 2p": 15, "the rest": 62}}, "ground_state": {"method": "r²SCAN", "program": "our DFT code", "energy_above_hull_meV_per_atom": 327, "magnetic_order": "none"}, "notes_on_the_results": {"notes": ["The rest of the states lies in shells that aren't named, such as most elements' outer s, or in no orbital, as between the atoms. At the conduction-band bottom it is so large that the named shells are a poor description. Most metals' empty p shells aren't projected on, so their neighbours' counts and shares take in part of that weight."]}, "run_times": {"this_property": ["Our DFT code, r²SCAN single point with density of states (16 atoms, 5×5×5 k-mesh, 9×9×9 k-mesh for the density of states): 18 s on 16 vCPUs (AMD EPYC)."]}}